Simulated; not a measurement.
{"formula": "Cu2ZnAl", "space_group": "P4/mmm", "property": "plasma frequency and Fermi velocity", "method": {"name": "r²SCAN", "program": "The DFT code and BoltzTraP2 26.3.1", "known_error": "In our tests on 28 metals, its plasma frequencies missed the measured ones by 13% in the median and were mostly too high, most of all in the magnets Fe and FeSn, at 1.7 and 2.6 times the measured."}, "notes": ["BoltzTraP2 interpolated the bands from 354 irreducible k-points. The sums over the Fermi surface are at 300 K, without spin–orbit coupling. The plasma frequency is Drude's, unscreened. All electrons are taken to have one mean free path λ, which isn't calculated. Correlations that make electrons heavier are left out."], "values": {"plasma_frequency_eV": 8.1, "rms_fermi_velocity_1e5_m_per_s": 12.7, "resistivity_times_mean_free_path_1e-16_ohm_m2": 9.92, "lowest_plasma_frequency_eV": 8.04, "highest_plasma_frequency_eV": 8.23, "resistivity_times_mean_free_path_along_best_axis_1e-16_ohm_m2": 9.91, "resistivity_times_mean_free_path_along_worst_axis_1e-16_ohm_m2": 9.94}, "structure": {"cell": {"a": 2.957, "c": 5.774}, "sites": [["Cu", "2g", 0, 0, 0.2505], ["Zn", "1c", 0.5, 0.5, 0], ["Al", "1d", 0.5, 0.5, 0.5]], "relaxed_in": "r²SCAN", "starting_structure": "a calculated one from the Alexandria database"}, "ground_state": {"method": "r²SCAN", "program": "dft", "energy_above_hull_meV_per_atom": 10, "magnetic_order": "none"}, "notes_on_the_results": {"notes": ["The plasma frequency is 8.04 eV in the ab plane and 8.23 along c, with a root mean square of 8.10. On their own k-mesh, these sums have 0.20 states per eV and atom at the Fermi level.", "The resistivity times λ is 9.91 × 10⁻¹⁶ Ω m² in the ab plane and 9.94 along c, with a harmonic mean of 9.92.", "The remaining notes are on the crystal's structure and ground state.", "The crystal's relaxation began in space group Pmmm with 4 atoms in the primitive cell, and ended within 0.03 Å of the higher symmetry of space group P4/mmm."]}, "run_times": {"this_property": ["r²SCAN single point with band energies, 3 runs (4 atoms, 968 k-points): from 12 s (bands at 147 k-points) to 15 s (bands at 354 k-points) on 4 vCPUs (Intel Xeon), summing to 41 s.", "BoltzTraP2, band interpolation and Boltzmann transport, 2 runs (4 atoms, 3 bands): 7 s (147 irreducible k-points) and 9 s (354 irreducible k-points) on 4 vCPUs (AMD EPYC).", "Together these used 3.8 vCPU-minutes."]}}